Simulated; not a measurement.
{"formula": "NiPd2", "space_group": "C2/m", "property": "plasma frequency and Fermi velocity", "method": {"name": "r²SCAN", "program": "The DFT code and BoltzTraP2 26.3.1", "known_error": "In our tests on 28 metals, its plasma frequencies missed the measured ones by 13% in the median and were mostly too high, most of all in the magnets Fe and FeSn, at 1.7 and 2.6 times the measured."}, "notes": ["BoltzTraP2 interpolated the bands from 1926 irreducible k-points. The sums over the Fermi surface are at 300 K, without spin–orbit coupling. The plasma frequency is Drude's, unscreened. All electrons are taken to have one mean free path λ, which isn't calculated. Correlations that make electrons heavier are left out.", "These are the figures of the magnetic order that is given, and can change much with that order.", "The remaining notes are on the crystal's structure and ground state.", "r²SCAN can give a metal moments that are too large, or that the real one lacks, and can choose the wrong order."], "caution": "The crystal's structure or ground state is in some doubt; see the notes after the results.", "structure": {"cell": {"a": 10.222, "b": 2.722, "c": 6.225, "beta": 106.81}, "sites": [["Ni", "4i", 0.1442, 0, 0.028], ["Pd", "4i", 0.195, 0, 0.6495], ["Pd", "4i", 0.4753, 0, 0.7199]], "relaxed_in": "r²SCAN", "starting_structure": "a calculated one from the Alexandria database"}, "values": {"plasma_frequency_eV": 5.48, "rms_fermi_velocity_1e5_m_per_s": 4.97, "resistivity_times_mean_free_path_1e-16_ohm_m2": 10.2, "lowest_plasma_frequency_eV": 4.82, "highest_plasma_frequency_eV": 6.39, "resistivity_times_mean_free_path_along_best_axis_1e-16_ohm_m2": 7.12, "resistivity_times_mean_free_path_along_worst_axis_1e-16_ohm_m2": 14.7, "spin_polarisation_of_current_percent": 35}, "ground_state": {"method": "r²SCAN", "program": "dft", "energy_above_hull_meV_per_atom": 30, "magnetic_order": "ferromagnetic"}, "notes_on_the_results": {"notes": ["The plasma frequency is 6.39 eV along b, 5.09 at 3° from the normal to the bc plane and 4.82 at 3° from c, with a root mean square of 5.48.", "The resistivity times λ is 7.12 × 10⁻¹⁶ Ω m² along b, 11.6 along a and 14.7 normal to the ab plane, with a harmonic mean of 10.2.", "The mean plasma frequency is 4.50 eV for the majority spin and 3.12 eV for the minority spin, which add in squares. In these sums the two spins have 0.13 and 0.51 states per eV and atom, with root-mean-square velocities of 9.19 and 3.16 × 10⁵ m/s. With one relaxation time, the current's spin polarisation is 35%, in favour of the majority spin.", "The remaining notes are on the crystal's structure and ground state.", "Another structure of this formula, one from Alexandria in space group I4/mmm, lies 26 meV per atom below the crystal."]}, "run_times": {"this_property": ["r²SCAN single point with band energies, 9 runs (6 atoms, 1,152 k-points, spin-polarised): from 21 s (bands at 481 k-points) to 33 s (bands at 262 k-points) on 16 vCPUs (AMD EPYC), summing to 4.3 min.", "BoltzTraP2, band interpolation and Boltzmann transport, 3 runs (6 atoms, 17 bands): from 36 s (760 irreducible k-points) to 53 s (1,926 irreducible k-points) on 4 vCPUs (Intel Xeon), summing to 2.1 min.", "Together these used 77 vCPU-minutes."]}}